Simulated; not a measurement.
{"formula": "YHfAg6", "space_group": "Pmm2", "property": "relaxed structure and formation energy", "method": {"name": "r²SCAN", "program": "dft", "known_error": "On alloys and other crystals with few anions or none in our tests, it missed measured formation enthalpies by 0.05 eV per atom and volumes by 1.5% on average. Its competing phases and elements may have used any of our builds. Put on one zero, their energies agreed within 0.13 meV per atom in nine of ten, but about one magnetic run in fifty ended in another state."}, "notes": ["A learned potential took the relaxation's first steps, and DFT finished it. No distortion of lower symmetry was looked for, except any that an order of spins or orbitals brings, so the crystal may be unstable against one.", "The values with spin–orbit coupling rest on a further run, with no atom moved. All the others leave it out.", "The hull is built from a list of measured and predicted phases of these elements, in the same method. Most of those were relaxed by a learned potential and then loosely by DFT, which in a few left the potential's cell as it was.", "In our tests the cohesive energies of 22 transition metals missed by 0.4 eV per atom on average, and a compound carries its elements' errors in proportion.", "The states at the Fermi level are averaged over about 0.1 eV.", "A label such as Ag1 counts that element's sites, in the structure's order.", "The formation energy is relative to hcp Y (ferromagnetic in r²SCAN, unlike the real metal; the moments lower that metal by about 40 meV per Y atom), hcp Hf and fcc Ag.", "Our list of phases has no other structure of this formula, so none was compared."], "structure": {"cell": {"a": 4.9, "b": 6.114, "c": 5.064}, "sites": [["Y", "1a", 0, 0, 0], ["Hf", "1d", 0.5, 0.5, 0.309], ["Ag", "1b", 0, 0.5, 0.9918], ["Ag", "1c", 0.5, 0, 0.3461], ["Ag", "2g", 0, 0.2678, 0.4935], ["Ag", "2h", 0.5, 0.2602, 0.8158]], "relaxed_in": "r²SCAN", "before_relaxation": {"source": "a calculated one from the Open Quantum Materials Database", "space_group": "Pmm2", "cell": {"a": 4.926, "b": 6.134, "c": 5.065}, "sites": [["Y", "1a", 0, 0, 0], ["Hf", "1d", 0.5, 0.5, 0.3123], ["Ag", "1b", 0, 0.5, 0.9954], ["Ag", "1c", 0.5, 0, 0.3415], ["Ag", "2g", 0, 0.2656, 0.4947], ["Ag", "2h", 0.5, 0.2583, 0.818]]}}, "values": {"formation_energy_eV_per_atom": -0.112, "energy_above_hull_meV_per_atom": 54, "cohesive_energy_eV_per_atom": 3.57, "band_gap_eV": 0.0, "states_at_fermi_level_per_eV_per_atom": 0.45, "unenhanced_sommerfeld_coefficient_mJ_per_K2_per_mol_of_atoms": 1.05, "density_g_per_cm3": 10.01, "volume_Å3_per_atom": 18.96, "magnetic_order": "none", "formation_energy_with_spin_orbit_eV_per_atom": -0.114, "band_gap_with_spin_orbit_eV": 0.0, "states_at_fermi_level_with_spin_orbit_per_eV_per_atom": 0.44, "dimensions_of_bonding": 3, "is_polar": true, "nearest_neighbours_Å": {"Ag–Ag": 2.84, "Hf–Ag": 2.9, "Y–Ag": 2.99}, "neighbours": {"Y": "12 Ag at 2.99 to 3.07 Å [anticuboctahedron]", "Hf": "12 Ag at 2.90 to 3.06 Å [anticuboctahedron]", "Ag1": "8 Ag (2 at 2.90, 2 at 2.91 and 4 at 2.99 Å), 2 Hf at 2.93 Å and 2 Y at 3.06 Å [anticuboctahedron]", "Ag2": "8 Ag (2 at 2.86, 4 at 3.04 and 2 at 3.12 Å), 2 Y at 3.01 Å and 2 Hf at 3.06 Å [anticuboctahedron]", "Ag3": "8 Ag at 2.84 to 3.27 Å, 2 Hf at 2.98 Å and 2 Y at 2.99 and 3.04 Å [anticuboctahedron]", "Ag4": "8 Ag at 2.86 to 3.18 Å, 2 Hf at 2.90 and 2.96 Å and 2 Y at 3.07 Å [anticuboctahedron]"}, "lowest_mixture_of_other_formulas": [{"formula": "Y14Ag51", "space_group": "P-6", "share_of_atoms": 0.58, "formation_energy_eV_per_atom": -0.239, "structure_is_from": "the Materials Project"}, {"formula": "HfAg", "space_group": "P4/nmm", "share_of_atoms": 0.25, "formation_energy_eV_per_atom": -0.11, "structure_is_from": "the Materials Project"}, {"formula": "Ag", "share_of_atoms": 0.17}], "energy_above_that_mixture_meV_per_atom": 54}, "notes_on_the_results": {"notes": ["No lower state came from starting with parallel or opposed spins."]}, "run_times": {"relaxation_and_ground_state": ["The learned potential PET-MAD, first guess at the structure, which DFT may not use (8 atoms): 14 s on 4 vCPUs (AMD EPYC).", "r²SCAN single point, 8 runs (8 atoms): from 8 s (216 k-points, light settings) to 34 s (200 k-points, spin-polarised, light settings) on 4 vCPUs, summing to 2.9 min.", "r²SCAN single point, 4 runs (16 atoms, spin-polarised, light settings): from 12 s (108 k-points) to 25 s (5×5×5 k-mesh) on 16 vCPUs, summing to 67 s.", "r²SCAN relaxation (8 atoms, 240 k-points, 4 steps): 8 s on 16 vCPUs (AMD EPYC).", "r²SCAN single point with band energies (8 atoms, 300 k-points, bands at 270 k-points): 16 s on 16 vCPUs (AMD EPYC).", "r²SCAN single point with density of states (8 atoms, 128 k-points, 1,024-point k-mesh for the density of states): 24 s on 4 vCPUs (AMD EPYC).", "r²SCAN+SOC single point with density of states (8 atoms, 128 k-points, 1,024-point k-mesh for the density of states): 40 s on 16 vCPUs (AMD EPYC).", "Together these used 49 vCPU-minutes."]}}